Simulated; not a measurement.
{"formula": "MgNi11", "space_group": "C2/m", "property": "magnetic moments under pressure", "method": {"name": "r²SCAN, from cells of slightly less and more volume with the shape and atoms relaxed, at 0 K", "program": "dft", "known_error": "In our tests of r²SCAN on three strongly magnetic metals, the net moment's fall with pressure was within 12% of the measured one in two of them, but three times too small in YFe₂, and in 29 crystals whose d ln m/d ln V was 1 or more, another meta-GGA found no magnetic order in half, and typically differed by a factor of two in the rest."}, "notes": ["The remaining notes are on the crystal's structure and ground state.", "r²SCAN can give a metal moments that are too large, or that the real one lacks, and can choose the wrong order."], "structure": {"cell": {"a": 8.613, "b": 4.97, "c": 7.457, "beta": 125.21}, "sites": [["Mg", "2a", 0, 0, 0], ["Ni", "2b", 0, 0.5, 0], ["Ni", "4e", 0.25, 0.25, 0], ["Ni", "4i", 0.1687, 0, 0.6711], ["Ni", "4i", 0.3367, 0, 0.3333], ["Ni", "8j", 0.0853, 0.2534, 0.3403]], "relaxed_in": "r²SCAN", "starting_structure": "a calculated one from the Open Quantum Materials Database"}, "values": {"log_moment_slope_with_log_volume": 0.94, "hydrostatic_bulk_modulus_GPa": 191}, "ground_state": {"method": "r²SCAN", "program": "dft", "energy_above_hull_meV_per_atom": 43, "magnetic_order": "ferromagnetic"}, "notes_on_the_results": {"notes": ["With 2% less and more volume (steps of 0.02 in ln V), and the shape and atoms relaxed, in the same magnetic order, the pressure changes by +4.02 and −3.64 GPa, which is a bulk modulus of 191 GPa. Each 1% of volume changes a by 0.33%, b by 0.35% and c by 0.32%, and the angles too.", "The integral of the spin density's size, which is 0.75 μB per atom, changes by −1.83% when squeezed and by +1.93% when stretched, so d ln m/d ln V is 0.94. The net moment changes by −0.109 and +0.118 μB per formula unit."]}, "run_times": {"this_property": ["r²SCAN relaxation in a fixed cell, 7 runs (12 atoms, 675 k-points, spin-polarised): from 71 s to 5.2 min (both of those: 3 steps) on 16 vCPUs (Intel Xeon), summing to 15 min."]}}